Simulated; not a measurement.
{"formula": "Ag4AuZn", "space_group": "Amm2", "property": "Mössbauer parameters", "of": {"nucleus": "197Au"}, "method": {"name": "r²SCAN", "program": "dft", "known_error": "Those of linear gold(I) were 11 to 38% too small, and those of square-planar gold(III) up to 1.9 mm/s off, most of all where the measured one is near zero."}, "notes": ["Spin–orbit coupling is left out, which can move the gradients at and beside Au. In our tests it moved some heavy elements' by next to nothing, and Bi's in Bi₂Se₃ by over half."], "values": {"sites": {"Au": {"isomer_shift_mm_per_s": null, "quadrupole_splitting_mm_per_s": -0.66, "Vzz_1e21_V_per_m2": -6.2, "asymmetry": 0.05, "Vzz_axis": "along b (towards a neighbouring Au)"}}}, "structure": {"cell": {"a": 4.68, "b": 2.888, "c": 14.938}, "sites": [["Ag", "2a", 0, 0, 0], ["Ag", "2a", 0, 0, 0.3374], ["Ag", "2b", 0.5, 0, 0.1093], ["Ag", "2b", 0.5, 0, 0.7848], ["Au", "2a", 0, 0, 0.6696], ["Zn", "2b", 0.5, 0, 0.4463]], "relaxed_in": "r²SCAN", "starting_structure": "a calculated one from the Alexandria database"}, "ground_state": {"method": "r²SCAN", "program": "dft", "energy_above_hull_meV_per_atom": 53, "magnetic_order": "none"}, "notes_on_the_results": {"notes": ["The parameters are for atoms at rest. Velocities are for the γ ray of 77.3 keV. The splitting has the sign of eQVzz, for the ground level's tabulated quadrupole moment Q of +547 mb (Stone, IAEA, INDC(NDS)-0833, 2021).", "At Au the isomer shift comes out as +0.89 mm/s.", "By Löwdin's projections in the DFT code, Au's d orbitals hold 9.80 electrons, and dxy + dx²−y² − (dxz + dyz)/2 − dz² is +0.02, with z along the axis of Vzz. These counts move charge from anions to cations, so they compare only between sites with like neighbours, and to about 0.03 electron. A positive imbalance makes Vzz more positive, but uneven p orbitals, which aren't counted, often outweigh it.", "The isomer shift is against a source in Pt, from the density at the nucleus by a straight line that is fitted to the measured shifts of 12 sites. It misses those by nearly a fifth of their range, so the shift isn't given as a value."]}, "run_times": {"this_property": ["r²SCAN single point with electric field gradients (6 atoms, 3,840 k-points): 4.0 min on 4 vCPUs (Intel Xeon).", "r²SCAN single point with electric field gradients on a coarser k-mesh as a check (6 atoms, 1,800 k-points): 1.8 min on 4 vCPUs (Intel Xeon).", "r²SCAN single point (6 atoms, 972 k-points): 61 s on 4 vCPUs (Intel Xeon).", "Together these used 27 vCPU-minutes."]}}